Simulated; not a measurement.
{"formula": "Zn2CoTeO6", "space_group": "C2/c", "property": "band gap and magnetic moments under pressure", "method": {"name": "r²SCAN+U (U = 2.3 eV on Co), from cells of slightly less and more volume with the shape and atoms relaxed, at 0 K", "program": "dft", "known_error": "In our tests of r²SCAN on nine mostly stiff crystals without moments, the gap's dE/d ln V was on average 1.0 eV from the measured one and its dE/dP 7 meV per GPa, though a soft crystal's error per GPa can be many times that, and those tests say nothing of a magnet's slopes."}, "notes": ["The slopes leave out spin–orbit coupling, which can change them.", "The remaining notes are on the crystal's structure and ground state.", "In our tests on oxides, the gap in r²SCAN with a U missed measured ones by 0.5 eV on average, and was about as often too wide as too narrow.", "r²SCAN+U can choose the wrong magnetic order, or give one to a crystal that really has none."], "caution": "The crystal's structure or ground state is in some doubt; see the notes after the results.", "values": {"gap_slope_with_pressure_meV_per_GPa": 18.2, "gap_slope_with_log_volume_eV": -2.79, "least_direct_gap_slope_with_log_volume_eV": -2.79, "log_moment_slope_with_log_volume": 0.0, "hydrostatic_bulk_modulus_GPa": 153}, "structure": {"cell": {"a": 9.621, "b": 9.029, "c": 5.34, "beta": 97.7}, "sites": [["Zn", "8f", 0.1852, 0.0965, 0.301], ["Co", "4e", 0, 0.413, 0.25], ["Te", "4e", 0, 0.7626, 0.25], ["O", "8f", 0.1041, 0.251, 0.0804], ["O", "8f", 0.1093, 0.4014, 0.6266], ["O", "8f", 0.1265, 0.0939, 0.6408]], "relaxed_in": "r²SCAN+U (U = 2.3 eV on Co)", "starting_structure": "a calculated one from the Alexandria database"}, "ground_state": {"method": "r²SCAN+U", "program": "dft", "energy_above_hull_meV_per_atom": 0, "band_gap_eV": 1.52, "band_gap_with_spin_orbit_eV": 1.52, "magnetic_order": "antiferromagnetic", "kind_of_order_is_decided_in_this_method": false}, "notes_on_the_results": {"notes": ["With 2% less and more volume (steps of 0.02 in ln V), and the shape and atoms relaxed, in the same magnetic order, the pressure changes by +3.19 and −2.93 GPa, which is a bulk modulus of 153 GPa. Each 1% of volume changes a by 0.43%, b by 0.30% and c by 0.27%, and the angles too.", "The r²SCAN+U gap changes by +57 meV when squeezed and by −55 meV when stretched, so dE/d ln V is −2.79 eV and dE/dP is 18.2 meV per GPa.", "The gap stays direct, so the least direct gap has nearly the same slope.", "The integral of the spin density's size, which is 0.30 μB per atom, changes by −0.01% when squeezed and by +0.01% when stretched, so d ln m/d ln V is 0.00.", "The remaining notes are on the crystal's structure and ground state.", "The magnetic order is undecided, since the lowest states are too close to rank with confidence."]}, "run_times": {"this_property": ["r²SCAN+U relaxation in a fixed cell, 7 runs (40 atoms, 90 k-points, spin-polarised): from 37 s (2 steps) to 90 s (4 steps) on 16 vCPUs, summing to 7.0 min.", "r²SCAN+U single point with band energies, 3 runs (40 atoms, 90 k-points, bands at 56 k-points, spin-polarised): 32 to 69 s each on 16 vCPUs, summing to 2.5 min.", "Together these used 2.5 vCPU-hours."]}}